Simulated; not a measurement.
{"property": "migration barrier of a dopant or an impurity", "host": "InGaAs2", "host_structure": "ordered zinc-blende", "guest": "Zr", "defect": "interstitial Zr", "charge": 2, "unpaired_electrons": 0, "choice_of_charge": "A rough first look in r²SCAN tried the charges +2, +1 and 0. This one was taken as the lowest of those over part of the gap. It needn't be the stable one at a given Fermi level.", "definition": "The highest point of the lowest path that was found on which the guest can travel without end in at least one direction, counted from the defect's lowest form (a form is a relaxed local minimum), at a fixed charge and spin. As for diffusion in equilibrium, the path needn't pass through that form, though a guest that starts there has to get out of it first. The guest may take a host atom's site while that atom stays beside it (within 3.3 Å for the lowest form, unless the path has a lower one, and about 4.7 Å on the way, or 0.3 Å more in the larger cell). It leaves out the energy to form the defect, and any trapping at others.", "method": "Plane-wave PAW DFT in our DFT code, on the host's r²SCAN lattice, with the supercell fixed and all atoms free. Forms were relaxed from many starts and joined by climbing-image elastic bands, in r²SCAN at 420 eV, in 64 sites with 2×2×2 k-points. The search then went on from its low forms and hops in 144 sites with one mean-value k-point. In all it took 232 relaxations and 132 bands in r²SCAN. r²SCAN's barrier is from single points on the deciding structures, at 520 eV with 2×2×2 k-points. HSE06's adds to each of those the change from r²SCAN to HSE06 in the 64-site cell, where both relaxed the forms and the bands. HSE06 had no search of its own. The barrier has no spin polarisation. Single points at 420 eV, with the searches' k-points, then tested the lowest form and the highest saddle against r²SCAN's triplet and, if that lay under 2.5 eV above, against a start with opposite spins. Warnings about magnetism can come from those. A charged cell has a uniform background, and no correction, which would nearly cancel in a barrier. There is no zero-point, thermal, spin–orbit or added dispersion term.", "known_errors": "Against measured barriers of interstitials, r²SCAN missed 13 in covalent semiconductors, mostly silicon, by 0.11 eV on average (at worst 0.75 too low); 5 of H, Li and He in TiO₂, SnO₂ and In₂O₃ by 0.42 eV on average (at worst 1.15 too low); and 10 loosely measured ones, most in nitrides, by 0.43 eV on average (at worst 1.15 too low). HSE06 did about as well. None was of a halogen or in HfO₂, ZrO₂ or Al₂O₃, and a measured barrier can include trapping or be along a harder direction. The search can miss a lower form or path. A second one, with other random starts and twice the effort, moved 3 of 97 barriers by over 0.1 eV. VASP, on the same structures, came within 0.02 eV of 18 r²SCAN barriers of closed-shell defects in hosts with a gap, on average, and 0.11 at worst.", "migration_barrier_eV": {"r2SCAN": 1.07, "HSE06": 1.15}, "r2SCAN_barrier_is_for_travel": "within the (0 0 1) plane", "directions": {"about": "These are r²SCAN's as relaxed, and those by extent count from form A. Directions and planes are in the conventional cell, and stand for their equivalents, which together may span more dimensions than one path does. All but the lowest had a lighter search, and so are upper bounds.", "r2SCAN_barriers_by_extent_of_travel_eV": {"within the (0 0 1) plane": 1.06, "in all three dimensions": 1.32}}, "path": {"about": "Structures and energies here are r²SCAN's as relaxed, before the final single points, and energies count from form A. A letter stands for all of a form's copies by symmetry, and a hop may be taken either way. Up to five of the lowest forms are listed, with those on the path. Other atoms than those named may lie well off their sites.", "forms": {"A": {"r2SCAN_energy_eV": 0.0, "is": "Zr between the sites. Nearest to the guest are 4 As at 2.60 to 2.70 Å, 1 Ga at 2.65 Å and 2 Ga at 3.22 to 3.23 Å."}, "B": {"r2SCAN_energy_eV": -0.01, "is": "Zr between the sites. Nearest to the guest are 1 Ga at 2.53 Å, 3 As at 2.63 to 2.72 Å and 1 Ga at 3.05 Å."}, "C": {"r2SCAN_energy_eV": 0.24, "is": "Zr on a site of Ga, with a displaced Ga atom 2.8 Å from it. Nearest to the guest are 4 As at 2.64 to 2.66 Å and 1 Ga at 2.76 Å."}, "D": {"r2SCAN_energy_eV": 0.25, "is": "Zr on a site of Ga, with a displaced Ga atom 2.7 Å from it. Nearest to the guest are 4 As at 2.63 to 2.69 Å and 1 Ga at 2.73 Å."}, "E": {"r2SCAN_energy_eV": 0.35, "is": "Zr between the sites. Nearest to the guest are 4 As at 2.61 to 2.66 Å, 1 In at 2.80 Å and 4 Ga at 3.18 to 3.19 Å."}}, "hops": [{"hop": 1, "between": ["B", "C"], "largest_moves": "Ga by 2.6 Å and Zr by 1.9 Å", "r2SCAN_energies_along_it_eV": [-0.01, 0.12, 0.52, 0.96, 1.06, 0.92, 0.55, 0.3, 0.24], "is_the_highest": true}, {"hop": 2, "between": ["B", "B"], "largest_moves": "Zr by 0.9 Å", "r2SCAN_energies_along_it_eV": [-0.01, 0.08, 0.25, 0.08, -0.01]}], "a_sequence_of_hops_that_repeats": [1, 1, 2], "at_the_highest_saddle": "Nearest to the guest are 3 As at 2.59 to 2.65 Å and 1 Ga at 2.70 Å."}, "other_spins_with_energies_over_this_lowest_form": [{"unpaired_electrons": 2, "lowest_form_eV": {"r2SCAN": 0.2}, "top_of_its_path_eV": {"r2SCAN": 1.49}}], "r2SCAN_as_relaxed_by_sites_in_the_supercell_eV": {"64": 1.06, "144": 1.07, "64, for the larger cell's form and saddle": 1.05}, "structures": {"about": "The cells are the host's r²SCAN ones. The atoms are those within 4.5 Å of the guest, in Å from it, as r²SCAN relaxed them. The saddle needn't lie beside the lowest form.", "space_group": "P-4m2 (115)", "conventional_cell_ang": [[4.153, 0.0, 0.0], [0.0, 4.153, 0.0], [0.0, 0.0, 5.924]], "supercell_ang": [[12.458, 0.0, 11.847], [0.0, 12.458, 11.847], [0.0, -12.458, 11.847]], "lowest_form": ["Zr 0.00 0.00 0.00", "As 1.86 0.70 1.68", "As -0.70 -1.85 -1.69", "Ga 1.87 -1.88 0.00", "As -2.32 0.24 1.36", "As -0.24 2.32 -1.36", "Ga -2.60 -1.91 -0.10", "Ga 1.91 2.60 0.10", "In -0.29 0.40 3.22", "In -0.40 0.30 -3.23", "Ga -2.40 2.41 0.00"], "highest_saddle": ["Zr 0.00 0.00 0.00", "As -1.28 -0.30 -2.23", "As 1.14 2.16 1.01", "As 1.09 -2.31 0.70", "Ga 1.55 1.47 -1.66", "Ga -3.23 -0.34 -0.72", "In -1.04 1.91 2.54", "As -2.95 1.74 0.69", "In -0.96 -2.41 2.37", "As 3.30 -0.29 -1.96", "As -3.04 -2.35 0.73", "As -0.96 -0.29 3.94", "In -1.05 1.89 -3.66", "Ga 1.02 4.15 -0.50", "As -0.97 3.92 -1.98"]}, "warnings_in_any_run_including_those_set_aside": {"cutoff_below_recommended": "The cutoff of 420 eV is below the recommended 500 eV.", "changed_orbitals": "An atom's p, d or f electrons moved to other orbitals or atoms between two SCF runs.", "neb_electronic_states": "The barrier may be based on energies from two different electronic states.", "neb_end_point": "The first end point is at least 0.106 eV higher than another geometry on the same side of the energy maximum, so the barrier from this end point is underestimated.", "barrier_in_doubt": "The path is highest at an end point, so it has no barrier, to the accuracy of force_tolerance.", "changed_spin": "The magnetic moment of an atom or the cell changed by 0.4 Bohr magnetons between two SCF runs.", "lost_moment": "An atom or the cell lost its initial magnetic moment."}, "run_times": ["a first look at one charge, with several r²SCAN relaxations side by side, in our DFT code (65 atoms): 1,394 s on 16 vCPUs (AMD EPYC).", "a stretch of the search, which is many r²SCAN relaxations and elastic bands, in our DFT code, 10 runs (65 to 145 atoms): 302 to 6,651 s each on 16 vCPUs (AMD EPYC).", "r²SCAN single point, in our DFT code, 6 runs (65 atoms): 32 to 98 s each on 16 vCPUs (AMD EPYC).", "a stretch of the search, which is many r²SCAN relaxations and elastic bands, in our DFT code, 8 runs (65 to 145 atoms): 2,031 to 7,832 s each on 32 vCPUs (AMD EPYC).", "r²SCAN single point, at the higher cutoff and on the finer mesh, in our DFT code, 9 runs (145 atoms): 253 to 772 s each on 16 vCPUs (AMD EPYC).", "relaxations in r²SCAN and then in HSE06, in our DFT code, 3 runs (65 atoms): 475 to 1,403 s each on 16 vCPUs (AMD EPYC).", "elastic bands in r²SCAN and then in HSE06, with their ends' relaxations, in our DFT code, 3 runs (65 atoms): 1,594 to 2,336 s each on 16 vCPUs (AMD EPYC).", "HSE06 single point, in our DFT code, 2 runs (65 atoms): 368 to 943 s each on 16 vCPUs (AMD EPYC).", "r²SCAN single points that test a closed shell against spin-polarised states, in our DFT code (145 atoms): 684 s on 16 vCPUs (AMD EPYC).", "r²SCAN and HSE06 single points that test a closed shell against spin-polarised states, in our DFT code, 2 runs (65 atoms): 2,087 to 2,573 s each on 16 vCPUs (AMD EPYC).", "elastic bands in r²SCAN and then in HSE06, with their ends' relaxations, in our DFT code, 6 runs (65 atoms): 2,041 to 6,385 s each on 32 vCPUs (AMD EPYC, Intel Xeon)."]}